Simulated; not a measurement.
{"formula": "AgAlO2", "space_group": "R-3m", "property": "point defect", "of": {"defect": "Cl on O's site"}, "method": {"name": "r²SCAN supercell at one k-point, searched from several starting structures in PBEsol, corrected for its size, and set against HSE06's band edges", "program": "VASP 6.6.1, with our DFT code for the band edges and the permittivity, and pydefect 0.10.1 for the correction", "known_error": "Twenty donors' levels were 0.15 eV from measured ones on average, but the seven deeper than 0.1 eV were 0.4 off and the worst 1.4; formation energies were 0.5 eV off for Schottky and Frenkel pairs, nearly all in halides, and a like calculation of neutral oxygen vacancies was 0.8 eV off."}, "notes": ["Charges from +1 to −1 were calculated, in a supercell of 72 atoms whose images lie 9.5 Å apart. There, at one mean-value k-point, away from Γ, VASP relaxed eight defect structures with PBEsol, and then, with r²SCAN, the best at each charge that the defect held. A relaxation stops, often at its first step in the second functional, once it is predicted to gain under 4 meV more in the first or 8 meV in the second, and that gain is counted. One that runs out of steps may have up to 50 meV left. The size correction (after Kumagai and Oba) uses a static permittivity of 8.1 to 11.0 by axis.", "A DX centre isn't ruled out, since the search has missed that deep state of charge −1 in other such donors. Only the nearest neighbours are listed, so longer bonds may be left out. HSE06 often makes so wide a gap too narrow, by a few tenths of an eV or, in the widest, by over 2 eV, so levels may lie further from one edge or both than is given, and one just inside the true gap may be missed. The edges' error also passes into the formation energies of charged states, and of those with a shallow or localised carrier.", "The remaining notes are on the crystal's structure and ground state.", "r²SCAN puts Cu's and Ag's filled d levels too high, so such a compound's gap is typically 0.8 to 1.5 eV too narrow, and can close."], "caution": "Some of these results are doubtful; see the notes after them.", "structure": {"cell": {"a": 2.88, "c": 18.39}, "sites": [["Ag", "3a", 0, 0, 0], ["Al", "3b", 0, 0, 0.5], ["O", "6c", 0, 0, 0.1148]], "relaxed_in": "r²SCAN", "starting_structure": "a calculated one from the Materials Cloud three-dimensional crystals database, as copied in the data set Massive Atomic Diversity"}, "values": {"host_band_gap_eV": 2.8, "stable_charges": [1, 0], "transition_levels": [{"charges": "+1/0", "above_valence_band_eV": 2.73, "below_conduction_band_eV": 0.07, "kind": "shallow donor"}], "formation_energy_with_fermi_level_at_valence_band_top_eV": {"+1": 2.31, "0": 5.05}, "formation_energy_with_fermi_level_in_mid_gap_eV": 3.72, "growth_for_these_energies": {"chemical_potentials_from_elements_at_0_K_eV": {"Cl": -1.28, "O": -0.91}, "in_equilibrium_with": ["elemental Ag", "solid Al₂O₃ from the Materials Project", "solid AgCl from the Materials Project"]}}, "ground_state": {"method": "r²SCAN", "program": "our DFT code", "energy_above_hull_meV_per_atom": 0, "magnetic_order": "none"}, "notes_on_the_results": {"notes": ["Aligned by the mean electrostatic potential, HSE06's valence-band top lies 0.72 eV below r²SCAN's, and its conduction-band bottom 0.23 eV above r²SCAN's, whose gap is 1.86 eV with the supercell's settings. Unless it is said below, a deep level stays put while those edges move, so its depth changes by that edge's shift.", "The level (+1/0) is shallow: no deeper state of its electron was found by a search that began in PBEsol, and a hydrogen-like model with a calculated band mass of 0.52 free-electron masses binds it by roughly 0.072 eV.", "At a charge of +1, it has 1 Ag at 2.19 Å and 3 Al at 2.31 Å, where O had 3 Al at 1.92 Å and 1 Ag at 2.11 Å, and lies 0.3 Å off the site.", "By these energies the crystal can't form from O₂ at 1000 K and 1 bar (−1.10 eV for O), so the growth that needs the least of that gas is taken, whether or not it is the best."]}, "run_times": {"this_property": ["Our DFT code, r²SCAN single point (4 atoms, 256 k-points): 3 s on 4 vCPUs (AMD EPYC).", "Our DFT code, HSE06 single point with band energies (4 atoms, 256 k-points, bands at 2 k-points): 15 s on 16 vCPUs (AMD EPYC).", "Our DFT code, r²SCAN single point with band energies (4 atoms, 400 k-points, bands at 4 k-points): 5 s on 4 vCPUs (AMD EPYC).", "Our DFT code, r²SCAN DFPT Γ-point phonons, permittivity and Born charges with their ground state (4 atoms, 256 k-points, 256-point k-mesh for the density and further k-points of its own for the field's response): 12 s on 4 vCPUs (AMD EPYC).", "pydefect, finite-size charge corrections, 7 runs: 2 to 3 s each on 4 vCPUs (Intel Xeon), summing to 15 s.", "Its runs, timed or not, include those on the perfect crystal, and any on an element, but not those behind its hull of competing phases."]}}